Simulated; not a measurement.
{"formula": "VSbO4", "space_group": "P2_1/c", "property": "refractive index and optical absorption", "method": {"name": "r²SCAN by independent particles, moved to HSE06's gap, without excitons, local fields, phonons or spin–orbit coupling", "program": "dft", "known_error": "We have no test on magnets, and in our tests on 54 other crystals with direct gaps over 1.2 eV, it missed the refractive index measured below the gap by 3% on average."}, "notes": ["The onsets share the error of HSE06's gap. In our tests on seven magnetic oxides of Ti or V, HSE06's gap was 0.9 to 2.2 eV wider than the measured one.", "The remaining notes are on the crystal's structure and ground state.", "r²SCAN can choose the wrong magnetic order, or give one to a crystal that really has none."], "caution": "Some of these results are doubtful; see the notes after them.", "structure": {"cell": {"a": 5.547, "b": 4.618, "c": 5.573, "beta": 112.17}, "sites": [["V", "2a", 0, 0, 0], ["Sb", "2d", 0.5, 0, 0.5], ["O", "4e", 0.1576, 0.194, 0.3535], ["O", "4e", 0.3493, 0.6999, 0.6586]], "relaxed_in": "r²SCAN", "starting_structure": "a calculated one from the Alexandria database"}, "values": {"refractive_index_at_long_wavelengths": 2.16, "electronic_permittivity": 4.65, "refractive_index_at_589_nm": 2.29, "refractive_index_at_589_nm_by_polarisation": {"at 9° from a": 2.19, "along b": 2.26, "nearly perpendicular to the ab plane": 2.41}, "birefringence_at_long_wavelengths": 0.133, "birefringence_at_589_nm": 0.219, "abbe_number": 6.1, "onset_of_direct_absorption_at_1_per_μm_eV": 2.78, "onset_above_band_gap_eV": 0.22, "onset_of_direct_absorption_at_10_per_μm_eV": 2.8, "direct_absorption_at_589_nm_per_μm": 0, "efficiency_of_an_ideal_solar_cell_0.5_μm_thick_by_direct_absorption_percent": 6.7}, "ground_state": {"method": "r²SCAN", "program": "dft", "energy_above_hull_meV_per_atom": 0, "magnetic_order": "antiferromagnetic"}, "notes_on_the_results": {"notes": ["Every transition is moved up by 1.94 eV, which makes the least direct gap 2.78 eV, as in HSE06. The band gap in HSE06 is 2.56 eV, and without phonons nothing is absorbed between the two.", "The transition across r²SCAN's least direct gap is weak: its Kane energy 2|p|²/m is 0.13 eV, as a mean over polarisations. That is summed over the 2 transitions within about 0.03 eV of the lowest. No transition at that point up to 3.0 eV higher has a mean Kane energy of 1 eV. But absorption is strong just above that gap, so the transition across the least direct gap doesn't describe the edge.", "Some polarisation reaches 1 per μm at 2.78 eV, and at 3.36 eV all of them do, a spread of 0.58 eV. The first polarisation lies at 7° from c and the last perpendicular to the bc plane, 85° apart.", "Up to 10 eV, the mean ε₂, smoothed by 0.1 eV, has peaks of 3.4 at 2.9 eV, 1.9 at 5.0 eV and 4.9 at 9.6 eV.", "Sunlight (AM1.5G) offers 5.5 mA/cm² above the band gap of 2.56 eV, of which a film 500 nm thick on a mirror, with no reflection at its front, absorbs 3.2 by direct transitions. With only the radiative loss of a perfect absorber with that gap, a film's efficiency would be 6.7%. That is as uncertain as the absorption near the edge.", "The shift exceeds the gap that it corrects, so the strength of the absorption near the edge is uncertain. Where that absorption is strong, the index is uncertain too, even at long wavelengths. In a magnet one shift for all transitions is crude, and those within an ion's own shell, which colour many such crystals, are missing. If p, d or f levels of Sb form a band edge, spin–orbit coupling mixes them, which can brighten a weak or forbidden transition, though not one that parity forbids, and can shrink the spread between polarisations.", "The remaining notes are on the crystal's structure and ground state.", "Without a U, the gap in r²SCAN of a compound with moments on an open d shell can be several times too narrow."]}, "run_times": {"this_property": ["HSE06 single point with band energies (24 atoms, 32 k-points, bands at 6 k-points, spin-polarised): 47 s on 16 vCPUs (AMD EPYC).", "r²SCAN single point with independent-particle optics (24 atoms, 144 k-points, 186 bands, k·p interpolation between the k-points, spin-polarised): 65 s on 16 vCPUs (AMD EPYC).", "r²SCAN single point with independent-particle optics (24 atoms, 144 k-points, 1 k-point for the optics, 50 empty bands, spin-polarised): 57 s on 16 vCPUs (AMD EPYC).", "Together these used 45 vCPU-minutes."]}}